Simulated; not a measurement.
{"formula": "K3SmGa3B12S12I", "space_group": "P6_322", "property": "relaxed structure and ground state", "method": {"name": "rVV10", "program": "VASP 6.6.1", "in_general": "The crystal is relaxed with density functional theory in VASP, a plane-wave PAW code, using rVV10, a nonlocal van der Waals functional, with spin. DFT starts from a learned potential's guess (PET-MAD or PET-OMat) where that lies near the starting structure, and from the starting structure too where the guess goes far. A few collinear magnetic orders are tried wherever a moment survives, and the relaxation keeps the starting symmetry unless such an order lowers it. All this is at 0 K, for perfectly ordered crystals, without zero-point energy, spin–orbit coupling or a Hubbard U. VASP gives the energies, forces and stresses, and our own optimiser moves the atoms and the cell, with the stress corrected for the finite cutoff.", "caveats": ["Sm's empty 4f level may really lie below the conduction band, and narrow the gap.", "Holding 4f in the core can leave false steps in formation energy against La and Lu, which keep it in the valence. We haven't measured them in rVV10. A frozen 4f shell overstates the lanthanides' contraction. In our r²SCAN tests against measured cells, insulators' volumes were typically 2% too large with Pr or Nd and 1 to 2% too small with Dy to Tm, against 0.5% too large with Y, La or Lu.", "Spin–orbit coupling, which is left out, may narrow this gap. In our tests on 207 iodides, pooled over methods from PBE and r²SCAN to hybrids and G₀W₀, it took 0.2 eV off the gap in the median, and up to 0.5.", "Our PAW files hold the 4f electrons of Sm in the core, as those of a trivalent ion, so its 4f moments and levels are left out unless a method treats that shell by name."]}, "notes": ["Sm is calculated as trivalent, with its 4f electrons held in the core, so their moment and levels are left out."], "structure": {"cell": {"a": 12.872, "c": 9.387}, "sites": [["K", "6g", 0.7839, 0, 0], ["Sm", "2c", "1/3", "2/3", 0.25], ["Ga", "6g", 0.4578, 0, 0], ["B", "12i", 0.2038, 0.5356, 0.7837], ["B", "12i", 0.2525, 0.5881, 0.6073], ["S", "12i", 0.0659, 0.3891, 0.8191], ["S", "12i", 0.1594, 0.5043, 0.4476], ["I", "2b", 0, 0, 0.25]], "relaxed_in": "rVV10", "starting_structure": "a measured one from the Crystallography Open Database", "before_relaxation": {"space_group": "P6_322", "cell": {"a": 12.921, "c": 9.318}, "sites": [["K", "6g", 0.7851, 0, 0], ["Sm", "2c", "1/3", "2/3", 0.25], ["Ga", "6g", 0.4618, 0, 0], ["B", "12i", 0.2034, 0.5358, 0.7832], ["B", "12i", 0.2504, 0.5879, 0.6062], ["S", "12i", 0.0645, 0.393, 0.8205], ["S", "12i", 0.1592, 0.5067, 0.4459], ["I", "2b", 0, 0, 0.25]]}}, "values": {"volume_Å3_per_atom": 21.05, "density_g_per_cm3": 2.76, "formation_energy_eV_per_atom": -0.825, "band_gap_eV": 2.41, "least_direct_gap_eV": 2.41, "magnetic_order_without_4f_moments": "none"}, "measured": ["Measured at an unlisted temperature: a = 12.921 Å and c = 9.318 Å (Guo et al., Chemical Communications, 2009; COD 7104623). The relaxed volume is the same. In the measured cell, the relaxed fractional coordinates put every atom within 0.07 Å of its measured place."], "notes_on_the_results": {"notes": ["Relaxed K₃SmGa₃B₁₂S₁₂I: space group P6_322, 64 atoms in the primitive cell, 21.05 Å³ per atom, 2.76 g/cm³", "Neighbours: K has 4 S (2 at 3.26 and 2 at 3.57 Å) and 2 I at 3.64 Å [2 more S at 3.99 Å]. Sm has 6 S at 2.85 Å [SmS₆ octahedron, angles 82 to 101°]. Ga has 4 S (2 at 2.27 and 2 at 2.38 Å) [GaS₄ tetrahedron, angles 101 to 117°]. B1 and B2 have 5 B at 1.77 to 1.82 Å and 1 S at 1.86 to 1.89 Å. S1 has 1 B at 1.86 Å, 1 Ga at 2.27 Å (B–S–Ga 95°) and 1 K at 3.57 Å. S2 has 1 B at 1.89 Å, 1 Ga at 2.38 Å (B–S–Ga 95°), 1 Sm at 2.85 Å and 1 K at 3.26 Å. I has 6 K at 3.64 Å.", "Formation energy: −0.825 eV per atom, from bcc K (space group Im-3m), rhombohedral Sm (space group R-3m), α-Ga (space group Cmce), α-rhombohedral B (space group R-3m), orthorhombic S₈ (space group Fddd) and solid I₂ (space group Cmce).", "Holding 4f in the core can leave false steps in formation energy against La and Lu, which keep it in the valence. We haven't measured them in rVV10. A frozen 4f shell overstates the lanthanides' contraction. In our r²SCAN tests against measured cells, insulators' volumes were typically 2% too large with Pr or Nd and 1 to 2% too small with Dy to Tm, against 0.5% too large with Y, La or Lu. Sm's empty 4f level may really lie below the conduction band, and narrow the gap.", "Magnetism: no moments survive from a start with parallel spins. Sm's 4f moment is left out, since its 4f electrons are held in the core.", "Band gap (rVV10): 2.41 eV, direct, at Γ. Spin–orbit coupling, which is left out, may narrow this gap. In our tests on 207 iodides, pooled over methods from PBE and r²SCAN to hybrids and G₀W₀, it took 0.2 eV off the gap in the median, and up to 0.5."]}, "run_times": {"this_calculation": ["The learned potential PET-OMat, first guess at the structure, which DFT may not use (64 atoms): 14 s on 4 vCPUs (Intel Xeon).", "VASP, rVV10 single point, 2 runs (64 atoms): 5.2 min (2×2×2 k-mesh, spin-polarised, light settings) and 11 min (36 k-points) on 32 vCPUs (AMD EPYC).", "The learned potential PET-OMat, finite-difference Hessian to precondition DFT's relaxation (64 atoms): 14 s on 4 vCPUs (AMD EPYC).", "VASP, rVV10 relaxation (64 atoms, 2×2×2 k-mesh, 4 steps): 20 min on 32 vCPUs (Intel Xeon).", "VASP, rVV10 single point with band energies (64 atoms, 12 k-points, bands at 37 k-points): 21 min on 32 vCPUs (Intel Xeon).", "Together these used 31 vCPU-hours."]}}